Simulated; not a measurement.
{"formula": "VTe2", "space_group": "C2/m", "property": "magnetic moments under pressure", "method": {"name": "r²SCAN+rVV10, from cells of slightly less and more volume with the shape and atoms relaxed, at 0 K", "program": "dft", "known_error": "In our tests of r²SCAN on three strongly magnetic metals, the net moment's fall with pressure was within 12% of the measured one in two of them, but three times too small in YFe₂, and in 29 crystals whose d ln m/d ln V was 1 or more, another meta-GGA found no magnetic order in half, and typically differed by a factor of two in the rest."}, "notes": ["Its molecules, chains or layers are only weakly bound to one another, so the modulus, and any slope per GPa, is rough.", "The values leave out spin–orbit coupling.", "The remaining notes are on the crystal's structure and ground state.", "A crystal with this formula and space group has been made, but this one began from another, predicted structure, and needn't have the same arrangement of atoms.", "r²SCAN+rVV10 can give a metal moments that are too large, or that the real one lacks, and can choose the wrong order.", "r²SCAN's large moments on V made several metals' volumes over 5% too large in our tests."], "caution": "The crystal's structure or ground state is in some doubt; see the notes after the results.", "values": {"log_moment_slope_with_log_volume": 0.64, "hydrostatic_bulk_modulus_GPa": 34.6}, "structure": {"cell": {"a": 14.318, "b": 3.63, "c": 6.629, "beta": 115.93}, "sites": [["V", "4i", 0.2459, 0, 0.2815], ["Te", "4i", 0.1384, 0, 0.8185], ["Te", "4i", 0.3906, 0, 0.707]], "relaxed_in": "r²SCAN+rVV10", "starting_structure": "a calculated one from the Alexandria database"}, "ground_state": {"method": "r²SCAN+rVV10", "program": "dft", "energy_above_hull_meV_per_atom": 85, "magnetic_order": "ferromagnetic", "kind_of_order_is_decided_in_this_method": false}, "notes_on_the_results": {"notes": ["With 2% less and more volume (steps of 0.02 in ln V), and the shape and atoms relaxed, in the same magnetic order, the pressure changes by +0.75 and −0.63 GPa, which is a bulk modulus of 34.6 GPa. Each 1% of volume changes a by 0.48%, b by 0.16% and c by 0.22%, and the angles too.", "The integral of the spin density's size, which is 0.78 μB per atom, changes by −1.35% when squeezed and by +1.22% when stretched, so d ln m/d ln V is 0.64. The net moment changes by −0.010 and +0.006 μB per formula unit.", "The remaining notes are on the crystal's structure and ground state.", "The crystal lies 85 meV per atom above another structure of this formula, one built by analogy with a form of MnTe₂, in space group Pa-3.", "The magnetic order is undecided, since the lowest states are too close to rank with confidence."]}, "run_times": {"this_property": ["r²SCAN+rVV10 relaxation in a fixed cell, 7 runs (6 atoms, 648 k-points, spin-polarised): from 18 s (1 step) to 55 s (5 steps) on 16 vCPUs (AMD EPYC), summing to 4.3 min."]}}